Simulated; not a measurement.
{"material": "amorphous Y₂Zr₂O₇ on Si₃Ge", "family": "amorphous insulators on silicon, germanium and other cubic channels", "design": {"channel": "Si3Ge", "host": "Zr", "guest": "Y", "share": 0.5, "nitrogen": 0}, "what": "one periodic stack of amorphous Y₂Zr₂O₇ and Si₃Ge(001), with two interfaces", "formula": "Y20Zr20Ge24O86Si64", "method": "A stack is periodic, with two abrupt interfaces on Si₃Ge(001), and has no native oxide, interlayer, hydrogen or fixed charge. The insulator has just enough extra anions to take the electrons of the faces' cut bonds. The channel is an unstrained, ordered cell of eight atoms, and not a random alloy. The insulator was melted and quenched between the faces by the learned potential PET-MAD, with every mass set to 25 u, under restraints that keep the channel whole, its back bonds free of anions, the anions apart and the film unpolarised. Then r²SCAN relaxed it for up to about eight steps at one k-point, with the channel's inner planes held, and lined up the two sides by the potentials at their atoms. The insulator's edges are medians over 6 cells of the glass alone, which PET-MAD quenched and r²SCAN relaxed. They are from PBE0 with 1/ε∞ of exact exchange, in one snapshot of PET-MAD's zero-point and 300 K vibrations. The channel's edges are HSE06's at r²SCAN's lattice, with the valence edge raised as spin–orbit coupling raises r²SCAN's. The code is our DFT code, but for the channel's lattice and spin–orbit shift and the glass's ε∞, which are VASP's.", "check_against_measurements": {"summary": "This method failed its check, against internal photoemission from one group on 12 channels and photoemission from seven groups on silicon. Between channels, a change in the insulator's conduction edge over the channel's valence edge was 0.68 eV off (root mean square), where 0.5 was allowed and predicting no change gives 0.70. A change of insulator was 0.69 eV off for electrons, against 0.64, and 0.87 for holes, against 0.92. Without silica, both were about twice as far off as predicting no change. Against internal photoemission, the conduction edges of insulators other than silica lay 0.5 eV too low on silicon, on average, and 0.5 eV too high on germanium. Barriers for holes were 0.7 eV too high on average, and Al₂O₃'s and HfO₂'s on silicon 0.9 to 2.3 eV too high. Nine of the alloy channels weren't compared, SiGe among them. The channel's gap, which the barrier for electrons subtracts, is unchecked, as are the density, the permittivity and the bonds.", "properties": {}}, "caveats": ["The potential feels no long-range field, and it sets where the ions near the interface end up, and so the interface's dipole. Melting eight pairs again in r²SCAN moved their mean barriers by up to 0.7 eV, and the standard errors leave that out.", "A stack has a gap if r²SCAN gives it over 0.3 eV at its one k-point. The others are averaged in, and the mean is unsound if they are the majority.", "By our own rule, a cell is partly crystallised if its cations' strongest Bragg peak is over half a perfect crystal's. Glassy ones have 0.15 to 0.4 of it, and some lie between.", "The hybrid's gaps of these glasses can miss those of real films by about 2 eV either way. Silica's is 9.9 eV against a measured 8.9 (Afanas'ev and Stesmans, 2000)."], "against_photoemission": "This very pair wasn't compared. In the check's Y₂O₃ on Si, the insulator's conduction edge over the channel's valence edge is 0.13 eV below the median of 2 series of measurements (whose values span 0.4 eV), and the barrier for holes is 0.14 eV below the median of 2 series of measurements (whose values span 0.8 eV). In the check's ZrO₂ on Si, the insulator's conduction edge over the channel's valence edge is 0.57 eV below the median of 3 series of measurements (whose values span 1.0 eV), and the barrier for holes is 0.30 eV above the median of 3 series of measurements (whose values span 0.6 eV). This design may miss by another amount.", "this_stack": {"electron_barrier_ev": 1.459, "hole_barrier_ev": 3.354, "r2scan_gap_at_one_k_point_ev": 1.074}, "mean_of_all_stacks": {"electron_barrier_ev": 1.617, "hole_barrier_ev": 3.195, "percent_with_a_gap": 90.0}, "partly_crystallised": false, "strongest_bragg_peak_of_the_cations": 0.292, "mean_atom_of_the_channel_faces": {"bonds_to_insulator_anions": 2.0, "bonds_to_insulator_cations": 0.0, "bonds_along_the_face": 0.0, "share_with_under_four_bonds": 0.0}, "largest_force_left_ev_angstrom": 0.116, "quench_ps": 14.1, "structure_from_learned_potential": {"lattice_angstrom": [[10.99, 0.0, 0.0], [0.0, 10.99, 0.0], [0.0, 0.0, 30.341]], "sites_fractional": [["Si", 0.9994, 0.0423, 0.4621], ["Si", 0.223, 0.2297, 0.4552], ["Si", 0.9749, 0.468, 0.4582], ["Si", 0.2787, 0.7553, 0.4588], ["Si", 0.4745, 0.9736, 0.4582], ["Si", 0.7482, 0.2795, 0.4529], ["Si", 0.5144, 0.5326, 0.4499], ["Si", 0.7324, 0.7272, 0.4583], ["Ge", 0.1166, 0.3693, 0.4087], ["Si", 0.3697, 0.1196, 0.4125], ["Ge", 0.112, 0.8714, 0.4204], ["Si", 0.3741, 0.6331, 0.4047], ["Ge", 0.6149, 0.3833, 0.4061], ["Si", 0.866, 0.1347, 0.4099], ["Ge", 0.6247, 0.8733, 0.4125], ["Si", 0.8729, 0.6186, 0.4128], ["Si", 0.9947, 0.2477, 0.3618], ["Ge", 0.2428, 0.9942, 0.3661], ["Si", 0.9977, 0.7474, 0.3672], ["Ge", 0.2471, 0.4983, 0.363], ["Si", 0.4926, 0.2442, 0.3642], ["Ge", 0.7486, 0.9999, 0.3644], ["Si", 0.5035, 0.7538, 0.3618], ["Ge", 0.7524, 0.5028, 0.3617], ["Si", 0.1236, 0.1264, 0.3169], ["Si", 0.3764, 0.3736, 0.3169], ["Si", 0.1236, 0.6264, 0.3169], ["Si", 0.3764, 0.8736, 0.3169], ["Si", 0.6236, 0.1264, 0.3169], ["Si", 0.8764, 0.3736, 0.3169], ["Si", 0.6236, 0.6264, 0.3169], ["Si", 0.8764, 0.8736, 0.3169], ["Si", 0.9986, 0.0014, 0.2727], ["Si", 0.2514, 0.2486, 0.2727], ["Si", 0.9986, 0.5014, 0.2727], ["Si", 0.2514, 0.7486, 0.2727], ["Si", 0.4986, 0.0014, 0.2727], ["Si", 0.7514, 0.2486, 0.2727], ["Si", 0.4986, 0.5014, 0.2727], ["Si", 0.7514, 0.7486, 0.2727], ["Ge", 0.1236, 0.3736, 0.2274], ["Si", 0.3764, 0.1264, 0.2274], ["Ge", 0.1236, 0.8736, 0.2274], ["Si", 0.3764, 0.6264, 0.2274], ["Ge", 0.6236, 0.3736, 0.2274], ["Si", 0.8764, 0.1264, 0.2274], ["Ge", 0.6236, 0.8736, 0.2274], ["Si", 0.8764, 0.6264, 0.2274], ["Si", 0.9986, 0.2486, 0.1811], ["Ge", 0.2514, 0.0014, 0.1811], ["Si", 0.9986, 0.7486, 0.1811], ["Ge", 0.2514, 0.5014, 0.1811], ["Si", 0.4986, 0.2486, 0.1811], ["Ge", 0.7514, 0.0014, 0.1811], ["Si", 0.4986, 0.7486, 0.1811], ["Ge", 0.7514, 0.5014, 0.1811], ["Si", 0.1236, 0.1264, 0.1358], ["Si", 0.3764, 0.3736, 0.1358], ["Si", 0.1236, 0.6264, 0.1358], ["Si", 0.3764, 0.8736, 0.1358], ["Si", 0.6236, 0.1264, 0.1358], ["Si", 0.8764, 0.3736, 0.1358], ["Si", 0.6236, 0.6264, 0.1358], ["Si", 0.8764, 0.8736, 0.1358], ["Si", 0.998, 0.0052, 0.0899], ["Si", 0.2525, 0.245, 0.0911], ["Si", 0.0054, 0.4986, 0.0917], ["Si", 0.251, 0.744, 0.0942], ["Si", 0.5019, 0.0033, 0.0918], ["Si", 0.7539, 0.2457, 0.0882], ["Si", 0.5042, 0.4969, 0.0905], ["Si", 0.7531, 0.7481, 0.0922], ["Ge", 0.1249, 0.3661, 0.0454], ["Si", 0.3779, 0.1225, 0.0454], ["Ge", 0.1268, 0.8682, 0.0509], ["Si", 0.3751, 0.6242, 0.0494], ["Ge", 0.629, 0.3717, 0.0413], ["Si", 0.8826, 0.1297, 0.0391], ["Ge", 0.6302, 0.8774, 0.0478], ["Si", 0.886, 0.6298, 0.0488], ["Si", 0.9927, 0.2717, 0.9936], ["Ge", 0.2737, 0.9637, 0.0029], ["Si", 0.9953, 0.7638, 0.0028], ["Ge", 0.2725, 0.4783, 0.0007], ["Si", 0.483, 0.2568, 0.9993], ["Ge", 0.7766, 0.9713, 0.9944], ["Si", 0.4868, 0.7631, 0.0093], ["Ge", 0.7875, 0.492, 0.0004], ["O", 0.2788, 0.6681, 0.5033], ["O", 0.6502, 0.1945, 0.6958], ["O", 0.3971, 0.3402, 0.7766], ["O", 0.977, 0.008, 0.8871], ["O", 0.1834, 0.4121, 0.5983], ["Zr", 0.8301, 0.5699, 0.7074], ["O", 0.4415, 0.6017, 0.7367], ["Y", 0.8568, 0.2417, 0.5431], ["O", 0.4002, 0.2454, 0.6846], ["O", 0.8801, 0.4787, 0.6477], ["O", 0.1083, 0.5937, 0.8523], ["O", 0.5223, 0.2393, 0.853], ["Y", 0.6754, 0.0002, 0.7799], ["Zr", 0.2709, 0.6152, 0.8922], ["O", 0.2545, 0.2052, 0.8639], ["O", 0.3357, 0.4703, 0.8599], ["O", 0.4446, 0.2506, 0.5806], ["Y", 0.4415, 0.8062, 0.743], ["O", 0.7887, 0.5636, 0.8548], ["O", 0.3551, 0.4847, 0.6709], ["O", 0.2657, 0.3043, 0.4976], ["O", 0.6126, 0.6371, 0.4686], ["Zr", 0.0343, 0.4697, 0.7976], ["O", 0.3928, 0.859, 0.9856], ["O", 0.576, 0.6746, 0.9835], ["O", 0.6613, 0.7727, 0.8748], ["O", 0.2343, 0.5085, 0.9445], ["O", 0.3387, 0.9399, 0.7995], ["O", 0.0584, 0.2296, 0.9492], ["O", 0.5085, 0.1162, 0.7651], ["Zr", 0.0292, 0.823, 0.6427], ["Zr", 0.7013, 0.6803, 0.8119], ["Y", 0.2336, 0.3119, 0.7322], ["O", 0.8861, 0.454, 0.7543], ["Y", 0.5853, 0.3145, 0.7517], ["O", 0.3828, 0.5218, 0.5757], ["O", 0.0719, 0.8998, 0.7913], ["Y", 0.2282, 0.6079, 0.7041], ["O", 0.7932, 0.7655, 0.5045], ["O", 0.7148, 0.18, 0.5892], ["Zr", 0.3522, 0.3444, 0.6263], ["O", 0.342, 0.9573, 0.7012], ["Y", 0.6323, 0.8455, 0.6489], ["O", 0.0128, 0.6656, 0.7767], ["Zr", 0.2016, 0.9715, 0.7469], ["O", 0.7357, 0.2523, 0.7895], ["Y", 0.4017, 0.3305, 0.904], ["O", 0.4601, 0.4873, 0.4972], ["O", 0.9022, 0.3844, 0.9818], ["Zr", 0.0801, 0.8766, 0.916], ["Y", 0.558, 0.0709, 0.5699], ["O", 0.4834, 0.9982, 0.6344], ["Zr", 0.3793, 0.1281, 0.8211], ["O", 0.2448, 0.1364, 0.7664], ["Zr", 0.3992, 0.5147, 0.798], ["O", 0.939, 0.7381, 0.6926], ["O", 0.2121, 0.5049, 0.772], ["Zr", 0.8105, 0.8963, 0.8785], ["O", 0.7748, 0.4073, 0.5716], ["O", 0.1172, 0.1312, 0.4707], ["O", 0.9065, 0.8709, 0.9809], ["O", 0.1728, 0.9676, 0.6216], ["Y", 0.8941, 0.2216, 0.7479], ["O", 0.0383, 0.5013, 0.5044], ["O", 0.9241, 0.0421, 0.5094], ["O", 0.3796, 0.861, 0.4722], ["Zr", 0.4493, 0.6618, 0.5444], ["Y", 0.7014, 0.3722, 0.8527], ["O", 0.5973, 0.9298, 0.7136], ["Y", 0.0558, 0.2064, 0.8803], ["O", 0.8698, 0.3614, 0.4721], ["O", 0.2354, 0.7734, 0.746], ["O", 0.8545, 0.0136, 0.7504], ["O", 0.4564, 0.0275, 0.8724], ["O", 0.9368, 0.767, 0.8914], ["Y", 0.794, 0.5951, 0.59], ["O", 0.5881, 0.5166, 0.8053], ["O", 0.996, 0.227, 0.5954], ["Zr", 0.1593, 0.7393, 0.8086], ["O", 0.6836, 0.2526, 0.5004], ["Y", 0.614, 0.6171, 0.9188], ["O", 0.7926, 0.5674, 0.9487], ["O", 0.7045, 0.0238, 0.8498], ["O", 0.1894, 0.9784, 0.9537], ["O", 0.4254, 0.6934, 0.9062], ["O", 0.7532, 0.2342, 0.898], ["Zr", 0.925, 0.8401, 0.7539], ["Y", 0.8525, 0.8959, 0.5544], ["Zr", 0.0455, 0.3764, 0.6404], ["O", 0.1957, 0.7407, 0.6494], ["O", 0.3832, 0.3606, 0.9824], ["O", 0.6659, 0.4651, 0.7078], ["O", 0.9372, 0.7412, 0.5933], ["Y", 0.9448, 0.5672, 0.9004], ["O", 0.569, 0.8122, 0.7976], ["Y", 0.4456, 0.8396, 0.8567], ["O", 0.9286, 0.972, 0.621], ["Zr", 0.4924, 0.0893, 0.6954], ["O", 0.5187, 0.1933, 0.9526], ["O", 0.4042, 0.8084, 0.5794], ["Zr", 0.0454, 0.1024, 0.6418], ["Zr", 0.5301, 0.5589, 0.6737], ["O", 0.9794, 0.3876, 0.8569], ["O", 0.061, 0.2954, 0.7758], ["O", 0.3393, 0.6845, 0.8213], ["Zr", 0.6212, 0.1199, 0.8992], ["O", 0.0606, 0.9625, 0.7006], ["O", 0.1038, 0.4573, 0.6943], ["Zr", 0.328, 0.8711, 0.6342], ["O", 0.2041, 0.8045, 0.8758], ["O", 0.6967, 0.6532, 0.654], ["Y", 0.7346, 0.3086, 0.6441], ["O", 0.7644, 0.7008, 0.7486], ["O", 0.725, 0.9834, 0.9377], ["Y", 0.5731, 0.3941, 0.5524], ["O", 0.6813, 0.9093, 0.5847], ["O", 0.8219, 0.8363, 0.8122], ["O", 0.528, 0.0252, 0.5031], ["O", 0.1739, 0.2383, 0.6601], ["O", 0.461, 0.7443, 0.6672], ["O", 0.5562, 0.4159, 0.6298], ["O", 0.0714, 0.7154, 0.9599], ["Y", 0.2255, 0.472, 0.528], ["O", 0.5669, 0.4367, 0.9029], ["O", 0.9279, 0.2342, 0.6769], ["O", 0.6116, 0.6047, 0.5626]]}, "structure_after_r2scan": {"lattice_angstrom": [[10.99, 0.0, 0.0], [0.0, 10.99, 0.0], [0.0, 0.0, 30.341]], "sites_fractional": [["Si", 0.0015, 0.044, 0.4598], ["Si", 0.2244, 0.2308, 0.4534], ["Si", 0.9762, 0.4684, 0.4555], ["Si", 0.2782, 0.7563, 0.4558], ["Si", 0.4746, 0.9729, 0.4555], ["Si", 0.7506, 0.279, 0.45], ["Si", 0.5149, 0.5356, 0.4463], ["Si", 0.7353, 0.7281, 0.4553], ["Ge", 0.1188, 0.37, 0.4074], ["Si", 0.3702, 0.1196, 0.4118], ["Ge", 0.1112, 0.8726, 0.4202], ["Si", 0.3731, 0.6352, 0.4025], ["Ge", 0.6137, 0.3817, 0.405], ["Si", 0.867, 0.1337, 0.4084], ["Ge", 0.6257, 0.8744, 0.4112], ["Si", 0.8762, 0.6204, 0.4117], ["Si", 0.9953, 0.2483, 0.361], ["Ge", 0.243, 0.9948, 0.3655], ["Si", 0.9992, 0.7481, 0.366], ["Ge", 0.248, 0.4987, 0.3618], ["Si", 0.4924, 0.2432, 0.3632], ["Ge", 0.7495, 0.0002, 0.3629], ["Si", 0.5044, 0.7547, 0.3607], ["Ge", 0.753, 0.5032, 0.3614], ["Si", 0.1236, 0.1264, 0.3169], ["Si", 0.3764, 0.3736, 0.3169], ["Si", 0.1236, 0.6264, 0.3169], ["Si", 0.3764, 0.8736, 0.3169], ["Si", 0.6236, 0.1264, 0.3169], ["Si", 0.8764, 0.3736, 0.3169], ["Si", 0.6236, 0.6264, 0.3169], ["Si", 0.8764, 0.8736, 0.3169], ["Si", 0.9986, 0.0014, 0.2727], ["Si", 0.2514, 0.2486, 0.2727], ["Si", 0.9986, 0.5014, 0.2727], ["Si", 0.2514, 0.7486, 0.2727], ["Si", 0.4986, 0.0014, 0.2727], ["Si", 0.7514, 0.2486, 0.2727], ["Si", 0.4986, 0.5014, 0.2727], ["Si", 0.7514, 0.7486, 0.2727], ["Ge", 0.1236, 0.3736, 0.2274], ["Si", 0.3764, 0.1264, 0.2274], ["Ge", 0.1236, 0.8736, 0.2274], ["Si", 0.3764, 0.6264, 0.2274], ["Ge", 0.6236, 0.3736, 0.2274], ["Si", 0.8764, 0.1264, 0.2274], ["Ge", 0.6236, 0.8736, 0.2274], ["Si", 0.8764, 0.6264, 0.2274], ["Si", 0.9986, 0.2486, 0.1811], ["Ge", 0.2514, 0.0014, 0.1811], ["Si", 0.9986, 0.7486, 0.1811], ["Ge", 0.2514, 0.5014, 0.1811], ["Si", 0.4986, 0.2486, 0.1811], ["Ge", 0.7514, 0.0014, 0.1811], ["Si", 0.4986, 0.7486, 0.1811], ["Ge", 0.7514, 0.5014, 0.1811], ["Si", 0.1236, 0.1264, 0.1358], ["Si", 0.3764, 0.3736, 0.1358], ["Si", 0.1236, 0.6264, 0.1358], ["Si", 0.3764, 0.8736, 0.1358], ["Si", 0.6236, 0.1264, 0.1358], ["Si", 0.8764, 0.3736, 0.1358], ["Si", 0.6236, 0.6264, 0.1358], ["Si", 0.8764, 0.8736, 0.1358], ["Si", 0.9985, 0.0038, 0.0895], ["Si", 0.2517, 0.2468, 0.0904], ["Si", 0.0045, 0.5001, 0.091], ["Si", 0.25, 0.7442, 0.0938], ["Si", 0.5028, 0.0036, 0.0911], ["Si", 0.7533, 0.2467, 0.0877], ["Si", 0.504, 0.4971, 0.0903], ["Si", 0.752, 0.7501, 0.0915], ["Ge", 0.1255, 0.3703, 0.0438], ["Si", 0.3777, 0.1234, 0.0447], ["Ge", 0.126, 0.8673, 0.0492], ["Si", 0.3763, 0.6262, 0.0492], ["Ge", 0.6281, 0.3736, 0.04], ["Si", 0.8841, 0.1307, 0.0385], ["Ge", 0.6303, 0.8792, 0.046], ["Si", 0.8841, 0.6315, 0.0475], ["Si", 0.9915, 0.2749, 0.9929], ["Ge", 0.2729, 0.9661, 0.0023], ["Si", 0.992, 0.7655, 0.0007], ["Ge", 0.2742, 0.484, 0.9999], ["Si", 0.4809, 0.2602, 0.9985], ["Ge", 0.7766, 0.9775, 0.9928], ["Si", 0.4848, 0.7651, 0.0081], ["Ge", 0.7853, 0.4939, 0.9992], ["O", 0.2718, 0.6678, 0.4999], ["O", 0.6209, 0.2171, 0.689], ["O", 0.3966, 0.3574, 0.7715], ["O", 0.9762, 0.02, 0.8846], ["O", 0.1856, 0.3929, 0.6002], ["Zr", 0.828, 0.578, 0.7042], ["O", 0.4373, 0.6184, 0.7342], ["Y", 0.8604, 0.2468, 0.5412], ["O", 0.3679, 0.2511, 0.6749], ["O", 0.8818, 0.4889, 0.6443], ["O", 0.1075, 0.6042, 0.8515], ["O", 0.5199, 0.2525, 0.8504], ["Y", 0.6751, 0.0181, 0.7761], ["Zr", 0.2717, 0.6278, 0.8906], ["O", 0.2537, 0.2203, 0.8618], ["O", 0.3366, 0.4831, 0.8577], ["O", 0.4592, 0.2644, 0.5759], ["Y", 0.4393, 0.8218, 0.7403], ["O", 0.7878, 0.5776, 0.8517], ["O", 0.3595, 0.5044, 0.6667], ["O", 0.2659, 0.3059, 0.4961], ["O", 0.6193, 0.6337, 0.4635], ["Zr", 0.03, 0.4839, 0.7978], ["O", 0.3904, 0.8607, 0.9842], ["O", 0.5715, 0.6787, 0.9801], ["O", 0.6609, 0.7857, 0.8712], ["O", 0.2444, 0.5169, 0.9428], ["O", 0.3392, 0.9509, 0.7963], ["O", 0.056, 0.2366, 0.9474], ["O", 0.5025, 0.1332, 0.7618], ["Zr", 0.0269, 0.8185, 0.6405], ["Zr", 0.703, 0.6964, 0.8085], ["Y", 0.2252, 0.3206, 0.7323], ["O", 0.8876, 0.4661, 0.7516], ["Y", 0.5852, 0.3279, 0.7495], ["O", 0.3731, 0.5294, 0.5722], ["O", 0.0697, 0.9112, 0.7899], ["Y", 0.2288, 0.6179, 0.7026], ["O", 0.7916, 0.768, 0.5023], ["O", 0.7228, 0.1801, 0.5859], ["Zr", 0.366, 0.3669, 0.621], ["O", 0.3329, 0.9676, 0.6978], ["Y", 0.6372, 0.8652, 0.647], ["O", 0.0079, 0.6793, 0.7771], ["Zr", 0.1969, 0.981, 0.7453], ["O", 0.7366, 0.2577, 0.7849], ["Y", 0.3996, 0.344, 0.9027], ["O", 0.4593, 0.494, 0.4939], ["O", 0.8978, 0.3849, 0.9812], ["Zr", 0.0749, 0.8874, 0.9149], ["Y", 0.5588, 0.0807, 0.5661], ["O", 0.4784, 0.0103, 0.6306], ["Zr", 0.377, 0.1402, 0.819], ["O", 0.241, 0.1455, 0.7662], ["Zr", 0.398, 0.5287, 0.7959], ["O", 0.9464, 0.7305, 0.6906], ["O", 0.2073, 0.5194, 0.771], ["Zr", 0.8085, 0.9118, 0.8751], ["O", 0.7744, 0.4137, 0.5677], ["O", 0.1185, 0.1327, 0.4691], ["O", 0.9056, 0.8755, 0.9788], ["O", 0.1586, 0.9709, 0.6196], ["Y", 0.8988, 0.2336, 0.7447], ["O", 0.0347, 0.4979, 0.5032], ["O", 0.9262, 0.0433, 0.5073], ["O", 0.3834, 0.8572, 0.4703], ["Zr", 0.441, 0.6692, 0.541], ["Y", 0.6995, 0.3854, 0.8505], ["O", 0.5898, 0.9507, 0.7106], ["Y", 0.0537, 0.2207, 0.8781], ["O", 0.8716, 0.3614, 0.4682], ["O", 0.2331, 0.7848, 0.7447], ["O", 0.8529, 0.0269, 0.7457], ["O", 0.4532, 0.0395, 0.8699], ["O", 0.9314, 0.7805, 0.8885], ["Y", 0.7893, 0.6034, 0.5871], ["O", 0.5865, 0.5299, 0.8024], ["O", 0.9973, 0.2224, 0.5953], ["Zr", 0.1564, 0.7508, 0.8076], ["O", 0.6875, 0.2547, 0.4983], ["Y", 0.615, 0.6297, 0.9158], ["O", 0.7887, 0.5677, 0.9468], ["O", 0.6981, 0.0361, 0.8468], ["O", 0.187, 0.9819, 0.9532], ["O", 0.4268, 0.7061, 0.9027], ["O", 0.7504, 0.2443, 0.8941], ["Zr", 0.9265, 0.85, 0.75], ["Y", 0.8494, 0.8997, 0.5519], ["Zr", 0.0366, 0.3703, 0.6436], ["O", 0.1983, 0.7457, 0.6467], ["O", 0.3808, 0.3633, 0.9815], ["O", 0.6624, 0.4787, 0.7048], ["O", 0.9373, 0.7435, 0.5889], ["Y", 0.942, 0.5815, 0.8996], ["O", 0.5686, 0.8254, 0.794], ["Y", 0.4472, 0.852, 0.8534], ["O", 0.9082, 0.9624, 0.6249], ["Zr", 0.4759, 0.1041, 0.6919], ["O", 0.5175, 0.2023, 0.9508], ["O", 0.3924, 0.8146, 0.5759], ["Zr", 0.0299, 0.0945, 0.6408], ["Zr", 0.5303, 0.5778, 0.6713], ["O", 0.9743, 0.4026, 0.8572], ["O", 0.0588, 0.3096, 0.7778], ["O", 0.337, 0.6971, 0.8198], ["Zr", 0.6175, 0.1314, 0.8968], ["O", 0.0522, 0.9496, 0.7007], ["O", 0.1113, 0.4625, 0.6914], ["Zr", 0.325, 0.8795, 0.6313], ["O", 0.1995, 0.8157, 0.8746], ["O", 0.6979, 0.6695, 0.6506], ["Y", 0.7252, 0.3176, 0.6392], ["O", 0.7656, 0.7151, 0.7447], ["O", 0.725, 0.9942, 0.9357], ["Y", 0.5775, 0.4037, 0.5453], ["O", 0.6756, 0.9142, 0.5804], ["O", 0.8193, 0.8541, 0.8085], ["O", 0.527, 0.0282, 0.5001], ["O", 0.1164, 0.2194, 0.6789], ["O", 0.4639, 0.7623, 0.664], ["O", 0.5561, 0.4385, 0.625], ["O", 0.0625, 0.7166, 0.9562], ["Y", 0.2188, 0.4694, 0.5275], ["O", 0.5661, 0.4488, 0.9001], ["O", 0.891, 0.2546, 0.6735], ["O", 0.6054, 0.614, 0.5581]]}, "definitions": "The barrier for holes is the channel's valence edge less the insulator's, and that for electrons is the insulator's conduction edge less the channel's. By our own rule, the glass's valence edge passes over one filled level for every 20 anions, which in oxides usually puts it 0.2 to 0.7 eV under the highest, and with nitrogen can put it further. Its conduction edge passes over up to as many empty levels that are spread over fewer than ten atoms.", "run_times": ["r²SCAN and HSE06 on the channel's crystal in our DFT code (8 atoms): 120 s on 16 vCPUs (Intel Xeon).", "melt, quench and vibrations of the glass with PET-MAD, 6 runs (99 atoms): 1,968 to 2,516 s each on 4 vCPUs (AMD EPYC).", "r²SCAN relaxation of the glass in our DFT code, 6 runs (99 atoms): 97 to 996 s each on 16 vCPUs (AMD EPYC, Intel Xeon).", "levels of the glass in our DFT code, once with HSE06 and twice with dielectric-dependent PBE0, 6 runs (99 atoms): 216 to 471 s each on 16 vCPUs (AMD EPYC, Intel Xeon).", "melt and quench of the insulator on the channel with PET-MAD, 10 runs (214 atoms): 578 to 1,156 s each on 16 vCPUs (AMD EPYC, Intel Xeon).", "r²SCAN relaxation of the stack in our DFT code, 10 runs (214 atoms): 105 to 393 s each on 16 vCPUs (AMD EPYC, Intel Xeon)."]}